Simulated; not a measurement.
{"formula": "CuTiO3", "space_group": "P-1", "property": "refractive index and optical absorption", "method": {"name": "r²SCAN by independent particles, moved to HSE06's gap, without excitons, local fields, phonons or spin–orbit coupling", "program": "dft", "known_error": "We have no test on magnets, and in our tests on 54 other crystals with direct gaps over 1.2 eV, it missed the refractive index measured below the gap by 3% on average."}, "notes": ["The onsets share the error of HSE06's gap. In our tests on nine magnetic oxides of copper, HSE06's gap was always wider than the measured one, by 1.4 eV on average.", "The remaining notes are on the crystal's structure and ground state.", "r²SCAN can choose the wrong magnetic order, or give one to a crystal that really has none."], "caution": "Some of these results are doubtful; see the notes after them.", "values": {"refractive_index_at_long_wavelengths": 2.25, "electronic_permittivity": 5.05, "refractive_index_at_589_nm": 2.33, "refractive_index_at_589_nm_by_polarisation": {"at 59° from a": 2.16, "at 18° from c": 2.35, "at 29° from b": 2.47}, "birefringence_at_long_wavelengths": 0.265, "birefringence_at_589_nm": 0.302, "abbe_number": 20, "onset_of_direct_absorption_at_1_per_μm_eV": 3.71, "onset_above_band_gap_eV": 0.32, "onset_of_direct_absorption_at_10_per_μm_eV": 3.87, "direct_absorption_at_589_nm_per_μm": 0, "efficiency_of_an_ideal_solar_cell_0.5_μm_thick_by_direct_absorption_percent": 0.5}, "structure": {"cell": {"a": 4.893, "b": 5.1, "c": 5.256, "alpha": 65.58, "beta": 88.07, "gamma": 63.66}, "sites": [["Cu", "2i", 0.1475, 0.2056, 0.4499], ["Ti", "2i", 0.3532, 0.791, 0.0546], ["O", "2i", 0.0454, 0.0026, 0.2476], ["O", "2i", 0.3128, 0.2398, 0.7609], ["O", "2i", 0.3889, 0.3765, 0.2067]], "relaxed_in": "r²SCAN", "starting_structure": "a calculated one from the Alexandria database"}, "ground_state": {"method": "r²SCAN", "program": "dft", "energy_above_hull_meV_per_atom": 50, "magnetic_order": "antiferromagnetic"}, "notes_on_the_results": {"notes": ["Every transition is moved up by 2.29 eV, which makes the least direct gap 3.65 eV, as in HSE06. The band gap in HSE06 is 3.39 eV, and without phonons nothing is absorbed between the two.", "The transition across r²SCAN's least direct gap is forbidden or nearly so: its Kane energy 2|p|²/m is under 0.01 eV. The first transition at that point whose mean Kane energy is 1 eV or more lies 2.74 eV higher.", "The polarisations' onsets lie close together: their spread, from where one reaches 1 per μm to where all do, is 0.06 eV.", "Up to 11 eV, the mean ε₂, smoothed, has peaks of 3.1 at 4.1 eV, 6.9 at 6.2 eV and 5.7 at 8.6 eV.", "The shift exceeds the gap that it corrects, so the strength of the absorption near the edge is uncertain. Where that absorption is strong, the index is uncertain too, even at long wavelengths. In a magnet one shift for all transitions is crude, and those within an ion's own shell, which colour many such crystals, are missing.", "The remaining notes are on the crystal's structure and ground state.", "Without a U, the gap in r²SCAN of a compound with moments on an open d shell can be several times too narrow."]}, "run_times": {"this_property": ["HSE06 single point with band energies (20 atoms, 40 k-points, bands at 6 k-points, spin-polarised): 60 s on 16 vCPUs (AMD EPYC).", "r²SCAN single point with independent-particle optics, 2 runs (20 atoms, 196 k-points, spin-polarised): 76 s (1 k-point for the optics, 45 empty bands) and 9.2 min (71 empty bands) on 16 vCPUs (AMD EPYC).", "Together these used 3.1 vCPU-hours."]}}